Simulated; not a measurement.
{"formula": "Mo2P4O15", "space_group": "P2_1/c", "property": "band gap and magnetic moments under pressure", "method": {"name": "r²SCAN+U (U = 2.7 eV on Mo), from cells of slightly less and more volume with the shape and atoms relaxed, at 0 K", "program": "dft", "known_error": "In our tests of r²SCAN on nine mostly stiff crystals without moments, the gap's dE/d ln V was on average 1.0 eV from the measured one and its dE/dP 7 meV per GPa, though a soft crystal's error per GPa can be many times that, and those tests say nothing of a magnet's slopes."}, "notes": ["The remaining notes are on the crystal's structure and ground state.", "The gap in r²SCAN+U may be too narrow, but a U on Mo or W can also open a gap in a crystal that is really a metal.", "r²SCAN+U can choose the wrong magnetic order, or give one to a crystal that really has none.", "A U can give moments to a compound with one d electron that really has none, as it does the metal SrVO₃, and VO₂, whose ions really pair."], "caution": "Some of these results are doubtful; see the notes after them.", "values": {"gap_slope_with_pressure_meV_per_GPa": null, "gap_slope_with_log_volume_eV": null, "least_direct_gap_slope_with_log_volume_eV": null, "log_moment_slope_with_log_volume": 0.13, "hydrostatic_bulk_modulus_GPa": 65.4}, "structure": {"cell": {"a": 8.351, "b": 6.698, "c": 10.941, "beta": 105.67}, "sites": [["Mo", "4e", 0.2995, 0.2434, 0.3432], ["P", "4e", 0.0831, 0.6257, 0.6214], ["P", "4e", 0.3187, 0.5533, 0.1003], ["O", "2a", 0, 0, 0], ["O", "4e", 0.0471, 0.2294, 0.8309], ["O", "4e", 0.1735, 0.714, 0.0585], ["O", "4e", 0.2054, -0.0027, 0.2147], ["O", "4e", 0.2597, 0.1004, 0.6791], ["O", "4e", 0.3304, 0.0276, 0.4747], ["O", "4e", 0.3428, 0.0627, 0.9404], ["O", "4e", 0.4734, 0.6651, 0.1737]], "relaxed_in": "r²SCAN+U (U = 2.7 eV on Mo)", "starting_structure": "a calculated one from the Alexandria database"}, "ground_state": {"method": "r²SCAN+U", "program": "dft", "energy_above_hull_meV_per_atom": 0, "band_gap_eV": 2.96, "magnetic_order": "antiferromagnetic"}, "notes_on_the_results": {"notes": ["With 2% less and more volume (steps of 0.02 in ln V), and the shape and atoms relaxed, in the same magnetic order, the pressure changes by +1.33 and −1.28 GPa, which is a bulk modulus of 65.4 GPa. Each 1% of volume changes a by 0.28%, b by 0.35% and c by 0.35%, and the angles too.", "The r²SCAN+U gap changes by +23 meV when squeezed and by −32 meV when stretched. Those make no single slope. The squeezed side alone gives a dE/d ln V of −1.13 eV and the stretched side −1.62, and neither counts as a result.", "The least direct gap changes by +16 meV when squeezed and by −35 meV when stretched. Those make no single slope. The squeezed side alone gives a dE/d ln V of −0.82 eV and the stretched side −1.75, and neither counts as a result.", "The integral of the spin density's size, which is 0.12 μB per atom, changes by −0.27% when squeezed and by +0.27% when stretched, so d ln m/d ln V is 0.13.", "Its elastic constants didn't settle whether the structure is mechanically stable, and these results are for it with its symmetry kept."]}, "run_times": {"this_property": ["r²SCAN+U relaxation in a fixed cell, 9 runs (42 atoms, 72 k-points, spin-polarised): from 4.1 min (5 steps) to 8.1 min (8 steps) on 16 vCPUs (Intel Xeon), summing to 53 min.", "r²SCAN+U single point with band energies, 3 runs (42 atoms, 72 k-points, bands at 39 k-points, spin-polarised): 2.5 to 2.6 min each on 16 vCPUs (Intel Xeon), summing to 7.7 min.", "Together these used 16 vCPU-hours."]}}